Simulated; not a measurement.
{"molecule": "Al(acac)2", "what": "The cross section and rate for the ionisation of bis(acetylacetonato)aluminium by electrons, with its polarisability, in the gas", "formula": "C10H14AlO4", "ligands": {"acac": "acetylacetonato"}, "about": "Each species is calculated as one molecule in vacuum, in its lowest form found. Molecules are chosen to fill series, and some have never been made.", "series": ["The ions of M(acac)2, in the gas", "The ions of AlX2, in the gas", "The ions of AlMe₂₋ₙ(acac)ₙ, in the gas", "The ions of Al(acac)ₙ, in the gas"], "method": {"structure": "The lowest form found of the neutral, a doublet, from starts that the learned potential OrbMol-v2 proposed. It was relaxed in ωB97X-D3(BJ), in PySCF.", "cross_section": "The binary-encounter-Bethe (BEB) model of Kim and Rudd (Phys. Rev. A 50, 3954), a formula with no fitted constant, on the binding and kinetic energies of Hartree–Fock orbitals from PySCF 2.15.1. Those are in def2-TZVP. The level with the largest share (99%) of the orbital that ωB97X-D3(BJ)'s ion lacks is moved to ωB97M-V's vertical ionisation energy, as is any that lies above that, and the others keep Hartree–Fock's energies, which are often too deep. The rates depend strongly on those levels, so they're rougher than the peak. It's the total over all the ions that a collision gives, but leaves out excitation followed by autoionisation. Orbitals of like energies are listed together. Atoms beyond Ne have that basis uncontracted, and SBKJC core potentials, after Huo and Kim (Chem. Phys. Lett. 319, 576). Ionisation from those cores is left out.", "on_G₀W₀'s_levels": "The same sum, on ωB97X-D3(BJ)'s orbitals in that basis, with their binding energies from PySCF's G₀W₀ (density-fitted, by analytic continuation), and with no level moved. Each estimates a band of the photoelectron spectrum, without spin–orbit coupling, though beyond about 20 eV a real band often breaks up into satellites. Levels that DFT puts deeper than 40 eV only keep DFT's energies, and are marked so. A level's make-up is Löwdin's, in the free atoms' orbitals. Each spin has levels of its own, which only roughly stand for the ion's multiplets.", "dipole_and_polarisability": "ωB97M-V without its VV10 term, in PySCF, with all electrons in x2c-TZVPPall and diffuse functions. The polarisability is the electronic part alone, from the dipole in small static fields."}, "checks_against_measurements": ["On 13 measured peak cross sections of main-group molecules (etchants, CO2 and halides of Si, Ga, Ge and Sn), BEB on Hartree–Fock's levels is off by a mean of 1.54 Å² (20.6%), and it misses the limits that were set beforehand (20% in values, 50% in their differences, and 85% of those with the right sign). Its mean signed error is -9.8%, and its largest is 3.71 Å². Its differences between related molecules are 38% off, and 10 of the 11 that are clearly not zero have the right sign. On those 13, BEB on G₀W₀'s levels is off by 22.7%, and misses the limits too. On 7 more (alcohols, oxides of nitrogen and C2H2), which are too few to judge, the two are off by 12.5% and 20.6%, or 16.1% and 19.5% with a rough value for SiMe4.", "The rates, and the cross sections away from the peak, aren't checked.", "On 240 measured photoelectron bands up to 20 eV, of 50 small closed-shell molecules with no metal (matched in order), G₀W₀ is off by a mean of 0.24 eV (1.6%) and at most 1.0 eV, which passes the limit of 3% that was set beforehand. On 58 measured first bands of closed shells, many with heavy atoms, G₀W₀ is off by a mean of 0.15 eV (1.3%) and at most 0.5 eV, which passes the limit of 3% that was set beforehand. Radicals' aren't checked.", "On 16 measured polarisabilities (of hydrides, halides, three metallocenes and OsO4), ωB97M-V is off by a mean of 0.31 Å³ (3.6%), which passes the limit of 6% that was set beforehand, as do its trends. It had no case like this one, so this counts as unchecked."], "vertical_ionisation_energy_eV": {"ωB97M-V": 4.82, "PBE0-D3(BJ)": 4.98, "r²SCAN-D4": 5.08, "B2GP-PLYP-D3(BJ)": 4.77}, "Hartree–Fock_orbitals_[binding_eV,kinetic_eV,electrons]": [[6.2, 44.2, 1, "moved to the ionisation energy"], [9.2, 35.2, 1], [9.6, 40.5, 1], [10.3, 37.0, 2], [11.5, 56.9, 2], [12.5, 52.4, 1], [12.8, 51.4, 2], [12.9, 58.4, 2], [13.3, 44.9, 2], [13.8, 33.1, 2], [13.8, 39.8, 2], [13.8, 43.0, 1], [14.5, 30.8, 2], [14.5, 38.4, 1], [14.7, 48.0, 4], [14.9, 45.4, 2], [15.0, 30.3, 1], [15.4, 36.5, 3], [15.6, 32.9, 2], [16.1, 29.8, 2], [16.2, 34.4, 1], [16.5, 41.2, 2], [17.0, 33.3, 2], [17.0, 36.9, 2], [17.3, 44.0, 4], [17.8, 36.9, 2], [19.2, 39.9, 2], [19.2, 45.9, 2], [19.9, 48.7, 2], [20.5, 45.9, 1], [21.5, 44.7, 1], [21.8, 49.6, 2], [22.9, 47.9, 2], [24.9, 37.4, 2], [26.5, 39.7, 2], [27.0, 37.7, 2], [27.9, 44.3, 2], [28.5, 40.7, 2], [30.0, 45.1, 2], [35.5, 69.8, 3], [36.1, 66.6, 1], [38.7, 69.8, 4], [306.3, 435.9, 20], [559.1, 794.4, 8]], "BEB_cross_section_Å²": {"8 eV": 0.875, "10 eV": 1.37, "12 eV": 2.19, "15 eV": 4.07, "20 eV": 9.62, "30 eV": 19.0, "50 eV": 27.6, "70 eV": 29.9, "100 eV": 29.7, "200 eV": 24.3, "500 eV": 14.6, "1000 eV": 8.91}, "its_peak": {"eV": 81, "Å²": 30.1}, "BEB_rate_coefficient_for_Maxwellian_electrons_m³_per_s": {"kT = 2 eV": {"value": 2.3e-15, "with_the_methods'_highest_and_lowest_ionisation_energies": [1.9e-15, 2.3e-15]}, "kT = 3 eV": {"value": 9.2e-15, "with_the_methods'_highest_and_lowest_ionisation_energies": [8.3e-15, 9.3e-15]}, "kT = 5 eV": {"value": 4.2e-14, "with_the_methods'_highest_and_lowest_ionisation_energies": [4e-14, 4.2e-14]}, "kT = 10 eV": {"value": 2e-13, "with_the_methods'_highest_and_lowest_ionisation_energies": [1.9e-13, 2e-13]}}, "on_G₀W₀'s_levels": {"G₀W₀_levels_[binding_eV,kinetic_eV,electrons,make-up]": [[5.1, 45.2, 1, "69% C 2p"], [8.2, 38.8, 1, "69% C 2p, 25% O 2p"], [8.7, 42.4, 1, "60% C 2p, 32% O 2p"], [9.9, 45.7, 1, "57% C 2p, 38% O 2p"], [10.0, 51.2, 2, "48% O 2p, 46% C 2p"], [10.1, 57.1, 1, "59% O 2p, 35% C 2p"], [11.2, 53.7, 3, "67% O 2p"], [11.4, 62.4, 2, "65% O 2p, 30% C 2p"], [11.8, 50.6, 1, "65% O 2p, 23% C 2p"], [12.0, 41.8, 1, "45% O 2p, 34% C 2p"], [12.4, 40.0, 1, "37% O 2p, 37% C 2p"], [12.7, 48.7, 2, "42% O 2p, 37% C 2p"], [12.8, 35.1, 2, "56% C 2p, 31% H 1s"], [13.1, 48.0, 2, "44% O 2p, 32% C 2p"], [13.3, 45.5, 2, "52% C 2p, 34% O 2p"], [13.4, 34.0, 2, "55% C 2p, 30% H 1s"], [13.5, 40.5, 1, "41% C 2p, 36% O 2p"], [13.5, 46.9, 1, "52% O 2p, 31% C 2p"], [13.7, 35.9, 1, "46% C 2p, 29% O 2p"], [14.0, 30.3, 2, "58% C 2p, 20% H 1s"], [14.1, 38.0, 2, "44% C 2p, 29% O 2p"], [14.4, 33.5, 3, "58% C 2p, 26% H 1s"], [15.1, 30.5, 2, "56% C 2p, 34% H 1s"], [15.1, 41.9, 2, "52% C 2p, 21% H 1s"], [15.3, 36.1, 2, "54% C 2p, 21% O 2p"], [15.7, 44.0, 4, "51% C 2p, 34% O 2p"], [15.8, 32.8, 2, "55% C 2p, 21% O 2p"], [16.2, 34.4, 2, "56% C 2p, 30% O 2p"], [17.2, 47.5, 1, "41% O 2p, 26% C 2p"], [17.3, 38.3, 1, "47% C 2p, 24% O 2p"], [17.3, 42.9, 2, "37% C 2p, 32% O 2p"], [17.9, 49.3, 2, "43% O 2p, 42% C 2p"], [18.3, 47.0, 1, "34% C 2p, 28% C 2s"], [18.7, 46.5, 1, "33% C 2p, 29% C 2s"], [19.6, 49.7, 2, "50% O 2p"], [20.4, 48.4, 2, "33% C 2p, 28% C 2s"], [21.7, 38.6, 2, "44% C 2s, 30% C 2p"], [23.0, 40.8, 2, "50% C 2s, 22% H 1s"], [23.5, 38.6, 2, "43% C 2s, 32% C 2p"], [23.8, 45.1, 2, "57% C 2s"], [24.9, 41.8, 2, "48% C 2s, 22% C 2p"], [25.7, 46.1, 2, "55% C 2s, 21% C 2p"], [29.9, 70.1, 3, "63% O 2s"], [30.3, 66.6, 1, "59% O 2s"], [32.8, 70.2, 4, "57% O 2s"], [280.3, 435.5, 20, "99% C 1s", "DFT's"], [522.9, 793.8, 8, "100% O 1s", "DFT's"]], "BEB_cross_section_Å²": {"8 eV": 0.728, "10 eV": 1.39, "12 eV": 2.54, "15 eV": 5.54, "20 eV": 12.6, "30 eV": 23.4, "50 eV": 32.6, "70 eV": 34.9, "100 eV": 34.3, "200 eV": 27.6, "500 eV": 16.4, "1000 eV": 10.0}, "its_peak": {"eV": 77, "Å²": 35.0}, "BEB_rate_coefficient_for_Maxwellian_electrons_m³_per_s": {"kT = 2 eV": 2.3e-15, "kT = 3 eV": 1.1e-14, "kT = 5 eV": 5.2e-14, "kT = 10 eV": 2.4e-13}, "agreement": "Its first level, at 5.05 eV, is 5% above ωB97M-V's vertical ionisation energy. Its peak is 16% above that on Hartree–Fock's levels, and its rate at kT = 3 eV is 15% above theirs."}, "in_ωB97M-V": {"dipole_moment_D": 6.43, "mean_polarisability_Å³": 25.0}, "atoms_in_ωB97X-D3(BJ)_Å": "Al 0.000 0.000 0.000; C -1.624 -2.722 2.470; C -0.609 -1.789 1.888; O -1.052 -1.113 0.781; C 0.675 -1.610 2.409; C 1.680 -0.765 1.931; C 3.033 -0.637 2.558; O 1.505 0.030 0.829; H -1.230 -3.244 3.354; H -1.933 -3.478 1.726; H -2.537 -2.173 2.764; H 0.922 -2.200 3.295; H 3.221 0.405 2.873; H 3.131 -1.291 3.437; H 3.826 -0.900 1.835; C -1.606 3.610 -1.129; C -0.991 2.250 -1.282; O -0.730 1.639 -0.184; C -0.731 1.710 -2.551; C -0.156 0.444 -2.732; C 0.106 -0.099 -4.107; O 0.180 -0.329 -1.764; H -1.810 4.089 -2.095; H -0.926 4.242 -0.536; H -2.541 3.513 -0.557; H -0.986 2.299 -3.431; H -0.434 -1.051 -4.220; H 1.180 -0.321 -4.200; H -0.200 0.598 -4.898", "run_times": ["ωB97X-D3(BJ) relaxations of a neutral species, with its vibrations, and its single points in four functionals and with spin–orbit coupling, and its ions at that structure, its Hartree–Fock orbitals and its dipole in small fields, in PySCF (29 atoms): 3,233 s on 16 vCPUs (Intel Xeon).", "ωB97X-D3(BJ) single points of a neutral and its cation, with the neutral's Hartree–Fock orbitals and G0W0 levels, in PySCF (29 atoms): 1,158 s on 16 vCPUs (AMD EPYC)."]}